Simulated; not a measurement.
{"formula": "Cs3LiPu2Br9", "space_group": "P-3m1", "property": "relaxed structure and formation energy", "method": {"name": "r²SCAN+U (U = 1 eV on Pu)", "program": "dft", "known_error": "On 18 oxides and halides of Np and Pu in our tests, each left out of the fit of its elements' energies, it missed measured formation enthalpies by 0.04 eV per atom on average, but, partly against estimated enthalpies, it put some halides 0.05 to 0.27 too low."}, "notes": ["A learned potential took the relaxation's first steps, and DFT finished it. No distortion of lower symmetry was looked for, except any that an order of spins or orbitals brings, so the crystal may be unstable against one.", "The values with spin–orbit coupling rest on a further run, with no atom moved and the spins started along c. All the others leave it out.", "The hull is built from a list of measured and predicted phases of these elements, in the same method. Most of those were relaxed by a learned potential and then loosely by DFT, which in a few left the potential's cell as it was.", "The energies of the metals with a U, and of O₂, F₂ and Cl₂, each have a shift that is fitted to measured formation enthalpies.", "The density takes Pu's mass number as 244.", "The states at the Fermi level are averaged over about 0.1 eV.", "A label such as Cs1 counts that element's sites, in the structure's order.", "The formation energy is relative to bcc Cs, bcc Li, Pu's fitted energy and solid Br₂.", "Our list of phases has no other structure of this formula, so none was compared.", "In our tests, r²SCAN+U put plutonium's dihalides, Pu₂Cl₅ and Pu₂Br₅ 40 to 110 meV per atom below mixtures of the metal and the trihalide. That is doubtful, since a study of the phase diagram of Pu and PuCl₃ found no lower chloride (Los Alamos report LADC-5728).", "The moments on plutonium are the spins alone, without the orbital moment, which opposes the spin and is usually as large or larger. The real moments on plutonium, and their order, may be quite different, and in many such metals they vanish. With five 5f electrons plutonium's real moment is about 1 μB at most, and with six it is zero, so a larger spin here doesn't mean a larger real moment.", "Plutonium has no stable isotope, so this crystal is radioactive.", "The formation energy isn't corrected for spin–orbit coupling.", "r²SCAN+U can choose the wrong magnetic order, or give one to a crystal that really has none."], "caution": "Some of these results are doubtful; see the notes after them.", "structure": {"cell": {"a": 8.084, "c": 9.935}, "sites": [["Cs", "1a", 0, 0, 0], ["Cs", "2d", "1/3", "2/3", 0.3447], ["Li", "1b", 0, 0, 0.5], ["Pu", "2d", "1/3", "2/3", 0.8156], ["Br", "3e", 0.5, 0, 0], ["Br", "6i", 0.1598, 0.8402, 0.661]], "relaxed_in": "r²SCAN+U (U = 1 eV on Pu)", "before_relaxation": {"source": "a calculated one from the Alexandria database", "space_group": "P-3m1", "cell": {"a": 8.114, "c": 10.003}, "sites": [["Cs", "1a", 0, 0, 0], ["Cs", "2d", "1/3", "2/3", 0.347], ["Li", "1b", 0, 0, 0.5], ["Pu", "2d", "1/3", "2/3", 0.8189], ["Br", "3e", 0.5, 0, 0], ["Br", "6i", 0.1615, 0.8385, 0.6625]]}}, "values": {"formation_energy_eV_per_atom": -2.008, "energy_above_hull_meV_per_atom": 0, "band_gap_eV": 0.0, "states_at_fermi_level_per_eV_per_atom": 0.44, "unenhanced_sommerfeld_coefficient_mJ_per_K2_per_mol_of_atoms": 1.03, "density_g_per_cm3": 4.76, "volume_Å3_per_atom": 37.49, "magnetic_order": "ferromagnetic", "kind_of_order_is_decided_in_this_method": false, "net_moment_μB_per_formula_unit": 11.0, "band_gap_with_spin_orbit_eV": 0.0, "states_at_fermi_level_with_spin_orbit_per_eV_per_atom": 0.45, "dimensions_of_bonding": 3, "is_polar": false, "nearest_neighbours_Å": {"Li–Br": 2.75, "Pu–Br": 2.87, "Cs–Br": 3.97}, "neighbours": {"Cs1": "12 Br at 4.04 Å [CsBr₁₂ cuboctahedron]", "Cs2": "12 Br (3 at 3.97, 6 at 4.04 and 3 at 4.14 Å) [CsBr₁₂ cuboctahedron]", "Li": "6 Br at 2.75 Å [LiBr₆ octahedron]", "Pu": "6 Br (3 at 2.87 and 3 at 2.97 Å) [PuBr₆ octahedron, angles 86 to 94°]", "Br1": "2 Pu at 2.97 Å (180° apart) and 4 Cs (2 at 4.04 and 2 at 4.14 Å)", "Br2": "1 Li at 2.75 Å, 1 Pu at 2.87 Å and 4 Cs (1 at 3.97 and 3 at 4.04 Å)"}, "lowest_mixture_of_other_formulas": [{"formula": "Cs3PuBr6", "space_group": "P2_1/c", "share_of_atoms": 0.505, "formation_energy_eV_per_atom": -2.081, "structure_is_by_analogy": true}, {"formula": "Cs4Pu6Br19", "space_group": "I23", "share_of_atoms": 0.351, "formation_energy_eV_per_atom": -2.036, "structure_is_from": "Alexandria"}, {"formula": "LiBr", "space_group": "P6_3mc", "share_of_atoms": 0.133, "formation_energy_eV_per_atom": -1.743, "structure_is_from": "the Materials Project"}, {"formula": "Pu", "share_of_atoms": 0.01}], "energy_above_that_mixture_meV_per_atom": -9}, "notes_on_the_results": {"notes": ["Through its 6 Br, Li shares corners with 6 Pu. Through its 6 Br, Pu shares corners with 3 Li and 3 Pu (Pu–Br–Pu 180°). That count leaves out Cs.", "The LiBr in the mixture lies 7 meV per atom below its usual form, which is in space group Fm-3m (COD 9008664).", "The lowest calculated mixture of competing phases rests on the fitted energy of Pu, with which that metal's compounds can be off by 1 eV for each of its atoms. Alloys and other metal-rich compounds of Pu are left out in r²SCAN+U, and one of them might lower the mixture.", "The magnetic order is undecided, since the lowest states are too close to rank with confidence.", "An order of the f orbitals strains the crystal by up to 0.4% and shifts atoms by up to 0.03 Å, which is averaged out in the structure that is given.", "Occupations of the f shells' natural orbitals, out of 1 for each spin, with U = 1 eV on Pu: Pu, majority 1.00 × 4, 0.99, 0.52, 0.04 and minority 0.03, 0.02 × 2, 0.01 × 3, 0.00. These 5f orbitals are found without spin–orbit coupling, which would mix them, so the real states are combinations of them.", "The electrons with a U may settle in several states, and this is the lowest that a search found in this cell. The orbitals with a U have less symmetry than the starting structure, and the atoms were free to follow.", "Any gap is under 0.05 eV. Its Fermi level lies about 0.2 eV above a gap of about 0.9 eV, with 1 electron between them for every 15 atoms, and about 0.1 eV below a gap of about 0.6 eV, with 1 hole between them for every 15 atoms.", "The crystal comes out as a metal with its U, which suits insulators: a U favours moments, and an order of charges or orbitals that would open a gap can be missed."]}, "run_times": {"relaxation_and_ground_state": ["The learned potential PET-OMat, first guess at the structure, which DFT may not use (15 atoms): 10 s on 4 vCPUs (AMD EPYC).", "r²SCAN+U single point, 10 runs (15 atoms, spin-polarised): from 44 s (16 k-points, light settings) to 12 min (18 k-points) on 4 vCPUs (Intel Xeon), summing to 57 min.", "r²SCAN+U single point, 15 runs (spin-polarised, light settings): from 35 s (15 atoms, 48 k-points) to 1.8 min (30 atoms, 30 k-points) on 16 vCPUs (Intel Xeon), summing to 16 min.", "r²SCAN+U search for the lowest filling of the orbitals, 3 runs (15 atoms, 9 k-points, spin-polarised, light settings): 44 s to 15 min each on 4 vCPUs (Intel Xeon), summing to 21 min.", "r²SCAN+U relaxation, 5 runs (spin-polarised): from 3.4 min (30 atoms, 72 k-points, 2 steps) to 18 min (15 atoms, 100 k-points, 12 steps) on 16 vCPUs, summing to 39 min.", "r²SCAN+U single point with band energies, 2 runs (15 atoms, 144 k-points, spin-polarised): 1.8 min (bands at 30 k-points) and 3.0 min (bands at 129 k-points) on 16 vCPUs (Intel Xeon).", "r²SCAN+U single point with density of states (15 atoms, 36 k-points, 288-point k-mesh for the density of states, spin-polarised): 85 s on 16 vCPUs (Intel Xeon).", "r²SCAN+U+SOC single point with density of states (15 atoms, 36 k-points, 288-point k-mesh for the density of states): 15 min on 16 vCPUs (Intel Xeon).", "Together these used 26 vCPU-hours."]}}